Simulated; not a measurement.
{"formula": "In2(C2O4)(SeO3)2·4H2O", "space_group": "P-1", "property": "band gap under pressure", "method": {"name": "r²SCAN+rVV10, from cells of slightly less and more volume with the shape and atoms relaxed, at 0 K", "program": "dft", "known_error": "In our tests of r²SCAN on nine mostly stiff crystals without moments, the gap's dE/d ln V was on average 1.0 eV from the measured one and its dE/dP 7 meV per GPa, though a soft crystal's error per GPa can be many times that."}, "notes": ["The remaining notes are on the crystal's structure and ground state.", "The gap in r²SCAN+rVV10 is typically 20 to 30% too narrow, by our tests."], "caution": "Some of these results are doubtful; see the notes after them.", "structure": {"cell": {"a": 5.192, "b": 6.742, "c": 9.393, "alpha": 102.73, "beta": 102.87, "gamma": 105.68}, "sites": [["In", "2i", 0.1153, 0.0386, 0.3283], ["H", "2i", 0.1303, 0.6825, 0.7639], ["H", "2i", 0.1127, 0.4807, 0.908], ["H", "2i", 0.1969, 0.7042, 0.6075], ["H", "2i", 0.3808, 0.6902, 0.9914], ["C", "2i", 0.1476, 0.0824, 0.0182], ["Se", "2i", 0.4629, 0.6618, 0.3556], ["O", "2i", 0.0504, 0.6983, 0.6612], ["O", "2i", 0.1868, 0.6356, 0.9269], ["O", "2i", 0.2193, 0.1333, 0.9078], ["O", "2i", 0.2141, 0.1398, 0.5934], ["O", "2i", 0.2332, 0.7638, 0.2671], ["O", "2i", 0.2971, 0.1545, 0.1546], ["O", "2i", 0.4586, 0.7252, 0.5411]], "relaxed_in": "r²SCAN+rVV10", "starting_structure": "a calculated one from the Materials Project"}, "values": {"gap_slope_with_pressure_meV_per_GPa": null, "gap_slope_with_log_volume_eV": null, "least_direct_gap_slope_with_log_volume_eV": null, "hydrostatic_bulk_modulus_GPa": null}, "ground_state": {"method": "r²SCAN+rVV10", "program": "dft", "energy_above_hull_meV_per_atom": 37, "band_gap_eV": 3.93, "magnetic_order": "none"}, "notes_on_the_results": {"notes": ["Under pressure the structure rearranges, with atoms moving by up to 0.14 Å, so the numbers that follow may be far off, and don't count as results. With 2% less and more volume (steps of 0.02 in ln V), and the shape and atoms relaxed, the pressure changes by +0.29 and −0.47 GPa, which is a bulk modulus of 18.9 GPa. Each 1% of volume changes a by 0.47%, b by 0.70% and c by 0.02%, and the angles too. The r²SCAN+rVV10 gap changes by −69 meV when squeezed and by +45 meV when stretched. Those make no single slope. The squeezed side alone gives a dE/d ln V of 3.47 eV and the stretched side 2.25, and neither counts as a result. The least direct gap changes by −43 meV when squeezed and by +21 meV when stretched. Those make no single slope. The squeezed side alone gives a dE/d ln V of 2.15 eV and the stretched side 1.03, and neither counts as a result."]}, "run_times": {"this_property": ["r²SCAN+rVV10 relaxation in a fixed cell, 11 runs (28 atoms, 140 k-points): from 16 s (1 step) to 71 s (8 steps) on 16 vCPUs (AMD EPYC), summing to 9.3 min.", "r²SCAN+rVV10 single point with band energies, 3 runs (28 atoms, 40 k-points, bands at 72 k-points): 9 to 14 s each on 16 vCPUs (AMD EPYC), summing to 33 s.", "Together these used 2.6 vCPU-hours."]}}